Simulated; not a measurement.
{"material": "amorphous Zn₇₄Si₁₄In₁₂ oxide", "nominal_atomic_percent": {"In": 5.45, "O": 54.55, "Si": 6.36, "Zn": 33.64}, "how_its_cells_were_made": "The learned potential PET-MAD-S 1.6 cooled 6 melts of about 99 atoms (starting temperature 2500 to 2700 K) at 54 to 60 K/ps, with its pressure corrected to DFT's, to 45% of their starting temperature, and then to 300 K in a few ps. VASP, in r²SCAN+rVV10 without spin, then relaxed each glass's atoms and volume at 0 K. Springs kept the hot anions from pairing. So fast a quench leaves more disorder than a real glass has, and the composition may really crystallise or unmix.", "cell": "Number 5 of 6. One cell's values scatter about the glass's.", "atoms_in_the_cell": {"In": 6, "O": 55, "Si": 6, "Zn": 34}, "structure": {"method": "A learned potential's quench, last relaxed in r²SCAN+rVV10 by our DFT code.", "cubic_cell_side_angstrom": 10.827, "positions_angstrom": {"In": [[0.12, 4.88, 5.73], [2.86, 7.43, 1.89], [0.29, 0.19, 9.88], [8.62, 2.1, 5.55], [0.18, 2.91, 8.3], [5.58, 3.84, 5.46]], "O": [[2.78, 6.03, 8.87], [8.33, 9.09, 3.93], [4.26, 0.11, 7.32], [9.82, 4.7, 7.75], [6.68, 5.72, 0.68], [4.13, 0.43, 10.4], [1.1, 6.73, 6.14], [5.34, 6.33, 8.8], [4.13, 2.43, 4.98], [1.7, 7.14, 3.68], [9.43, 1.77, 7.43], [4.25, 6.37, 3.13], [1.47, 4.23, 4.01], [1.22, 0.62, 3.42], [3.3, 8.17, 5.56], [8.62, 7.81, 1.58], [6.95, 0.93, 9.43], [5.48, 0.91, 1.78], [1.26, 3.9, 9.89], [8.14, 9.78, 7.08], [8.15, 6.7, 8.77], [4.03, 5.35, 5.77], [1.42, 6.15, 1.18], [8.56, 10.78, 1.35], [7.03, 5.18, 6.02], [7.75, 2.93, 1.18], [1.71, 1.43, 8.91], [4.61, 2.96, 0.13], [10.74, 6.71, 9.13], [0.6, 9.95, 7.95], [8.12, 1.74, 3.6], [6.35, 9.04, 10.15], [7.02, 6.83, 3.59], [4.01, 7.33, 0.07], [3.49, 9.42, 1.88], [9.4, 9.63, 9.71], [6.68, 2.15, 6.38], [0.72, 9.81, 0.67], [6.97, 3.92, 8.97], [2.85, 1.62, 1.59], [9.42, 3.87, 4.91], [5.65, 10.28, 4.72], [9.32, 5.27, 2.77], [0.09, 3.15, 2.02], [1.52, 3.87, 6.91], [0.97, 9.31, 5.07], [4.11, 2.91, 8.08], [9.4, 4.95, 10.42], [6.29, 8.88, 2.19], [9.97, 1.92, 10.05], [5.97, 7.94, 6.31], [1.64, 0.94, 6.0], [3.75, 8.56, 8.69], [10.02, 0.36, 5.06], [6.31, 4.05, 3.48]], "Si": [[0.82, 0.1, 4.89], [1.76, 7.88, 5.12], [7.59, 8.14, 2.82], [4.27, 1.51, 0.82], [3.94, 7.07, 9.29], [9.44, 5.71, 8.97]], "Zn": [[6.77, 10.2, 0.85], [2.9, 2.93, 9.65], [10.58, 3.47, 0.23], [1.97, 10.63, 1.84], [6.9, 6.57, 7.3], [1.33, 5.81, 10.17], [5.14, 0.95, 5.73], [8.61, 5.87, 1.12], [6.7, 7.14, 10.21], [7.16, 9.33, 5.53], [9.12, 3.25, 2.71], [9.68, 9.21, 0.8], [8.29, 1.46, 0.07], [9.82, 10.63, 7.03], [6.57, 3.87, 10.82], [8.84, 0.0, 3.29], [4.88, 9.95, 3.08], [7.65, 2.33, 8.2], [4.35, 9.35, 10.56], [8.0, 5.25, 4.32], [4.95, 7.03, 4.94], [2.6, 5.59, 7.04], [6.51, 2.33, 2.63], [4.48, 9.04, 6.92], [10.51, 8.45, 8.64], [1.66, 2.51, 2.96], [2.98, 5.3, 4.08], [0.44, 5.2, 2.52], [2.8, 2.58, 6.3], [5.08, 1.18, 8.77], [2.34, 0.04, 7.64], [5.85, 5.63, 2.39], [5.23, 4.38, 8.46], [7.58, 9.91, 8.88]]}}, "density": {"method": "The volume that VASP's r²SCAN+rVV10 gave after the learned potential's quench.", "known_error": "It was 4% from the measured density (root mean square) in 45 oxide glasses and dense films.", "g_per_cm3": 5.18}, "thermal_conductivity": {"method": "Calculated by the harmonic theory of Allen and Feldman, in r²SCAN+rVV10 without spin, by our plane-wave PAW DFT code. That relaxed the cell's atoms again at its volume, to 0.003 eV/Å, and found its force constants by perturbation theory, at 500 eV and Γ. They were interpolated to 4×4×4 wavevectors, with the long-ranged forces of the Born charges. A mode's diffusivity sums its couplings to the others by the heat flux, and we gave that sum's delta function a Gaussian's standard deviation of 0.99 meV, which is four spacings of the lower half of the modes. The modes have Bose–Einstein statistics, and the structure is frozen at every temperature. Anharmonicity, the long free paths of sound waves, any electrons' heat and a film's interfaces are left out.", "known_error": "It usually reads low, and it failed its check on films. For about 55 bulk oxide glasses at room temperature, it gave a median 0.8 of the measured value, and 0.65 to 1.1 for eight in ten. About a quarter of those were measured as diffusivities, which we multiplied by our own heat capacities. For 19 oxide and nitride films the median was 0.8 too, but that range was 0.5 to 1.6, and it predicted the changes between one laboratory's films no better than assuming none. In–Zn and In–Ga–Zn oxides read 0.45 to 0.75, and no oxide of Hf or Zr could be checked. Other temperatures are nearly unchecked, and the cold values can be much lower still, as Si₃N₄'s was at 100 K.", "at_300_k_w_per_m_k": 0.688, "along_x_y_and_z_at_300_k_w_per_m_k": [0.657, 0.691, 0.715], "by_temperature_w_per_m_k": {"100 K": 0.432, "150 K": 0.539, "200 K": 0.609, "250 K": 0.656, "300 K": 0.688, "400 K": 0.727, "500 K": 0.749, "600 K": 0.762}}, "dielectric_response": {"method": "Perturbation theory in r²SCAN+rVV10 by our DFT code, on a shifted 2×2×2 mesh, with the ions' part from the harmonic modes at Γ. One soft mode can dominate that part in a cell.", "known_error": "These weren't themselves checked against measurements. In 356 oxide cells both constants were a median 2% above those of a method in VASP, whose static constant erred by about 25% against measured oxides. That one was 1.6 to 1.8 times too high for five of nine films with much La or Zr, and only 0.4 to 0.6 of the four highest measured constants, those of Nb₂O₅, SrTa₂O₆, LaLuO₃ and a bismuth borate.", "electronic_dielectric_constant": 3.77, "static_dielectric_constant": 11.0, "mean_born_charges_e": {"In": 3.02, "O": -1.96, "Si": 3.24, "Zn": 2.07}}, "run_times": ["r²SCAN+rVV10 relaxation, perturbation theory with a field and Allen–Feldman sums in our DFT code (101 atoms): 617 s on 16 vCPUs (AMD EPYC)."]}